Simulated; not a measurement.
{"formula": "K2Pd(SCN)4", "space_group": "P2_1/c", "property": "effective masses", "method": {"name": "r²SCAN without spin–orbit coupling or phonons, as the bare bands' conductivity masses, averaged over each edge's carriers at 300 K", "program": "The DFT code and BoltzTraP2 26.3.1"}, "notes": ["A carrier's mass is the harmonic mean over directions.", "The distance to the next band is the least at one k-point, among the states within 0.1 eV of the edge.", "A density-of-states mass gives the effective density of states at 300 K, and can lie under the conductivity mass where a band isn't parabolic.", "Spin–orbit coupling splits a degenerate valence top, and can make the holes' density-of-states mass lighter.", "Values are capped at 50 mₑ. A heavier mass is only rough, and the interpolation's noise can make it far too light.", "Coordinates of k are in the reciprocal axes of the conventional cell.", "The remaining notes are on the crystal's structure and ground state.", "The gap in r²SCAN is typically 20 to 30% too narrow, by our tests."], "caution": "Some of these results are doubtful; see the notes after them.", "structure": {"cell": {"a": 4.273, "b": 12.986, "c": 11.125, "beta": 98.12}, "sites": [["K", "4e", 0.2802, 0.1426, 0.47], ["Pd", "2a", 0, 0, 0], ["C", "4e", 0.0332, 0.5746, 0.7763], ["C", "4e", 0.2297, 0.655, 0.2951], ["N", "4e", 0.1913, 0.5648, 0.8706], ["N", "4e", 0.2947, 0.6544, 0.1966], ["S", "4e", 0.1383, 0.6627, 0.4346], ["S", "4e", 0.2154, 0.0933, 0.8496]], "relaxed_in": "r²SCAN", "starting_structure": "a measured one from the Crystallography Open Database"}, "values": {"electron_mass_mₑ": 16, "electron_masses_by_direction_mₑ": {"at 9° from [10−1]": 10, "at 29° from the normal to the bc plane": 22, "along b": 26}, "electron_density_of_states_mass_mₑ": 10, "effective_density_of_conduction_states_at_300_K_per_cm3": 8.4e+20, "conduction_bottom_at": "zone-boundary point k = (0.5, 0, 0)", "distance_to_the_next_conduction_band_eV": 0.0, "hole_mass_mₑ": 17, "hole_masses_by_direction_mₑ": {"along a": 6.8, "normal to the ab plane": "over 50", "along b": "over 50"}, "hole_density_of_states_mass_mₑ": 13, "effective_density_of_valence_states_at_300_K_per_cm3": 1.2e+21, "valence_top_at": "zone-boundary point k = (0, 0.5, 0.5)", "distance_to_the_next_valence_band_eV": 0.0}, "ground_state": {"method": "r²SCAN", "program": "dft", "energy_above_hull_meV_per_atom": 201, "magnetic_order": "none"}, "notes_on_the_results": {"notes": ["Holes, whose edge lies at the zone-boundary point k = (0, 0.5, 0.5): 6.80 mₑ along a, 56 normal to the ab plane and 130 along b, with a harmonic mean of 17.4. Their density-of-states mass, with all bands and valleys, is 13.2 mₑ. Two bands meet at the edge, to within 5 meV."], "on_the_method": {"known_error": "We have no test on bands as narrow as its electrons' and holes', whose masses depend strongly on the functional, and whose real carriers often hop as small polarons."}}, "run_times": {"this_property": ["r²SCAN single point with band energies, 4 runs (30 atoms, 20 k-points): from 12 s (bands at 38 k-points) to 47 s (bands at 320 k-points) on 16 vCPUs (AMD EPYC), summing to 2.2 min.", "r²SCAN single point with band energies (30 atoms, 20 k-points, bands at 1 k-point): 20 s on 4 vCPUs (AMD EPYC).", "BoltzTraP2, band interpolation and Boltzmann transport (30 atoms, 8 bands, 185 irreducible k-points): 3 s on 4 vCPUs (Intel Xeon).", "Together these used 37 vCPU-minutes."]}}